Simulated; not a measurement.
{"formula": "SrIrSb", "space_group": "Pnma", "property": "plasma frequency and Fermi velocity", "method": {"name": "r²SCAN", "program": "The DFT code and BoltzTraP2 26.3.1", "known_error": "In our tests on 28 metals, its plasma frequencies missed the measured ones by 13% in the median and were mostly too high, most of all in the magnets Fe and FeSn, at 1.7 and 2.6 times the measured."}, "notes": ["BoltzTraP2 interpolated the bands from 850 irreducible k-points. The sums over the Fermi surface are at 300 K, without spin–orbit coupling. The plasma frequency is Drude's, unscreened. All electrons are taken to have one mean free path λ, which isn't calculated. Correlations that make electrons heavier are left out."], "caution": "The crystal's structure or ground state is in some doubt; see the notes after the results.", "values": {"plasma_frequency_eV": 3.46, "rms_fermi_velocity_1e5_m_per_s": 4.47, "resistivity_times_mean_free_path_1e-16_ohm_m2": 19.5, "lowest_plasma_frequency_eV": 2.84, "highest_plasma_frequency_eV": 4.19, "resistivity_times_mean_free_path_along_best_axis_1e-16_ohm_m2": 14.3, "resistivity_times_mean_free_path_along_worst_axis_1e-16_ohm_m2": 25.3}, "structure": {"cell": {"a": 7.712, "b": 4.683, "c": 7.784}, "sites": [["Sr", "4c", 0.0154, 0.25, 0.1851], ["Ir", "4c", 0.3114, 0.25, 0.9023], ["Sb", "4c", 0.1717, 0.25, 0.5835]], "relaxed_in": "r²SCAN", "starting_structure": "a calculated one from the Alexandria database"}, "ground_state": {"method": "r²SCAN", "program": "dft", "energy_above_hull_meV_per_atom": 122, "magnetic_order": "none"}, "notes_on_the_results": {"notes": ["The plasma frequency is 4.19 eV along b, 3.19 along c and 2.84 along a, with a root mean square of 3.46. On their own k-mesh, these sums have 0.54 states per eV and atom at the Fermi level.", "The resistivity times λ is 14.3 × 10⁻¹⁶ Ω m² along b, 22.5 along c and 25.3 along a, with a harmonic mean of 19.5.", "The remaining notes are on the crystal's structure and ground state.", "Another structure of this formula, one built by analogy with a form of SrIrP, in space group P2_13, lies 31 meV per atom below the crystal."]}, "run_times": {"this_property": ["r²SCAN single point with band energies, 7 runs (12 atoms, 160 k-points): from 13 s (bands at 54 k-points) to 61 s (bands at 850 k-points) on 16 vCPUs (Intel Xeon), summing to 3.7 min.", "BoltzTraP2, band interpolation and Boltzmann transport, 4 runs (12 atoms, 9 bands): from 4 s (340 irreducible k-points) to 8 s (850 irreducible k-points) on 4 vCPUs (AMD EPYC), summing to 26 s.", "Together these used 60 vCPU-minutes."]}}